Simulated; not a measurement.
{"formula": "LuMn4P2", "space_group": "P4_2/mnm", "property": "magnetic ground state among collinear orders", "method": {"name": "r²SCAN", "program": "dft", "known_error": "On metals of V to Ni other than oxides and halides in our tests, it told rightly whether a magnet has a net moment or is an antiferromagnet in 82 of 96, made strong magnets' net moments 14% too large on average, and gave moments to 13 of 22 that have no magnetic order. Its competing phases and elements may have used any of our builds. Put on one zero, their energies agreed within 0.13 meV per atom in nine of ten, but about one magnetic run in fifty ended in another state."}, "notes": ["The moments are spins alone, and a site's is that within a sphere whose radius is about 0.4 of its atom's shortest bond.", "Plain r²SCAN's moments in the antiferromagnetic metals that we tested were about right where the measured ones are large, but 1 to 2 μB too high where those are about 2 μB or less. Plain r²SCAN also gives moments, small or large, to many metals that have no magnetic order."], "caution": "Some of these results are doubtful; see the notes after them.", "values": {"magnetic_order": "antiferromagnetic", "kind_of_order_is_decided_in_this_method": true, "net_moment_μB_per_formula_unit": 0.0, "site_moments_μB": {"Lu": [0.08, -0.08], "Mn": [2.82, -2.82]}, "list_of_orders": [{"order": "the ground state's order (spins opposed in none of the Mn–Mn pairs at 2.60 Å, none of the other Mn–Mn pairs at 2.62 Å, all of the bridged Mn–Mn pairs at 2.63 Å and none of the Mn–Mn pairs at 3.74 Å)", "energy_meV_per_magnetic_atom": -258}, {"order": "spins opposed in none of the Mn–Mn pairs at 2.60 Å, all of the other Mn–Mn pairs at 2.62 Å, half of the bridged Mn–Mn pairs at 2.63 Å and none of the Mn–Mn pairs at 3.74 Å", "energy_meV_per_magnetic_atom": -195}, {"order": "spins opposed in all of the Mn–Mn pairs at 2.60 Å, none of the other Mn–Mn pairs at 2.62 Å, none of the bridged Mn–Mn pairs at 2.63 Å and none of the Mn–Mn pairs at 3.74 Å", "energy_meV_per_magnetic_atom": -161}, {"order": "parallel spins", "energy_meV_per_magnetic_atom": 0}]}, "structure": {"cell": {"a": 7.238, "c": 3.742}, "sites": [["Lu", "2a", 0, 0, 0], ["Mn", "8i", 0.1579, 0.5881, 0], ["P", "4f", 0.2912, 0.2912, 0]], "relaxed_in": "r²SCAN", "starting_structure": "a calculated one, made by putting other elements into a structure from the Materials Project or the Crystallography Open Database and relaxing it with the learned potential PET-OMat"}, "ground_state": {"method": "r²SCAN", "program": "dft", "energy_above_hull_meV_per_atom": 39}, "notes_on_the_results": {"notes": ["By their coarse meshes of k-points, the list's energies can be several meV off.", "Spins are parallel out to 2.60 Å, and opposed in 4/5 of the Mn–Mn pairs at 2.63 Å and in none at 3.74 Å. The spins form alternating (001) layers, 1.9 Å apart.", "This is the lowest state found from 50 collinear starts. The list's distances and energies, per Mn, are from rougher runs with fewer k-points, on one structure close to the final one. With the two compared states relaxed and with the full k-points, this state lies 161 meV per Mn below parallel spins. The list leaves out further states, from −142 up."]}}